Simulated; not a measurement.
{"formula": "NpNbO4", "space_group": "C2/c", "property": "band gap", "method": {"name": "HSE06, without phonons or spin–orbit coupling", "program": "dft", "known_error": "We have no test on such magnets, and in our tests on four magnetic dioxides of actinides HSE06 missed the measured gap by 0.3 eV on average."}, "notes": ["Whether the gap is direct is judged in the zone of the magnetic cell, which is twice as large as the crystal's primitive cell and folds its bands.", "HSE06 with spin–orbit coupling isn't set up here for magnets.", "Spin–orbit coupling, which is left out, splits a partly filled f shell, and may change this gap markedly.", "The remaining notes are on the crystal's structure and ground state.", "A partly filled 5f shell has several states in r²SCAN, and a calculation can end in one that is up to 0.1 eV per atom above the lowest, with another gap and another ranking of the magnetic orders.", "The ground state's moments on neptunium are the spins alone, without the orbital moments that spin–orbit coupling brings. The real moments on neptunium, and their order, may be quite different, or they may vanish.", "r²SCAN puts the filled 5f levels of neptunium too high and the empty ones too low, so the real gap may be much wider than r²SCAN's, as it was by 1.5 to 2 eV in our tests of three dioxides.", "r²SCAN can choose the wrong magnetic order, or give one to a crystal that really has none."], "structure": {"cell": {"a": 7.194, "b": 11.318, "c": 5.152, "beta": 130.41}, "sites": [["Np", "4e", 0, 0.1324, 0.25], ["Nb", "4e", 0, 0.6007, 0.25], ["O", "8f", 0.1503, 0.2928, 0.6593], ["O", "8f", 0.237, 0.468, 0.1983]], "relaxed_in": "r²SCAN", "starting_structure": "a calculated one, made by putting other elements into a structure from the Materials Project or the Crystallography Open Database and relaxing it with the learned potential PET-OMat"}, "values": {"band_gap_eV": 1.74, "gap_type": "indirect, but nearly direct", "least_direct_gap_eV": 1.76, "band_gap_with_spin_orbit_eV": null}, "ground_state": {"method": "r²SCAN", "program": "dft", "energy_above_hull_meV_per_atom": 0, "band_gap_eV": 0.76, "band_gap_with_spin_orbit_eV": 0.59, "magnetic_order": "antiferromagnetic"}, "run_times": {"this_property": ["HSE06 single point with band energies, 2 runs (24 atoms, 24 k-points, bands at 8 k-points, spin-polarised): 11 to 12 min each on 16 vCPUs.", "PBEsol+U single point, 2 runs (24 atoms, 8 k-points, spin-polarised): 16 s to 3.1 min each on 4 vCPUs (Intel Xeon 6975P-C).", "PBEsol+U search for the lowest filling of the orbitals (24 atoms, 8 k-points, spin-polarised, light settings): 2.7 min on 4 vCPUs (Intel Xeon Platinum 8488C).", "Together these used 6.7 vCPU-hours."]}}